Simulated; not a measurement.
{"formula": "K2CaP2O6", "space_group": "C2/m", "property": "relaxed structure and formation energy", "method": {"name": "r²SCAN", "program": "dft", "known_error": "On oxides and halides in our tests, it missed measured formation enthalpies by 0.07 eV per atom and volumes by 1% on average. Its competing phases and elements may have used any of our builds. Put on one zero, their energies agreed within 0.13 meV per atom in nine of ten, but about one magnetic run in fifty ended in another state."}, "notes": ["A learned potential took the relaxation's first steps, and DFT finished it. No distortion of lower symmetry was looked for, except any that an order of spins or orbitals brings, so the crystal may be unstable against one.", "The hull is built from a list of measured and predicted phases of these elements, in the same method. Most of those were relaxed by a learned potential and then loosely by DFT, which in a few left the potential's cell as it was.", "A label such as O1 counts that element's sites, in the structure's order.", "The formation energy is relative to bcc K, fcc Ca, black P (measured enthalpies usually start from red P or else from white P, which lies higher) and O₂ molecules.", "Our list of phases has no other structure of this formula, so none was compared.", "The gap in r²SCAN is typically 20 to 30% too narrow, by our tests."], "values": {"formation_energy_eV_per_atom": -2.656, "energy_above_hull_meV_per_atom": 0, "cohesive_energy_eV_per_atom": 5.17, "band_gap_eV": 5.7, "gap_is_direct": false, "least_direct_gap_eV": 6.31, "density_g_per_cm3": 2.82, "volume_Å3_per_atom": 14.78, "magnetic_order": "none", "dimensions_of_bonding": 3, "is_polar": false, "nearest_neighbours_Å": {"P–O": 1.53, "Ca–O": 2.33, "K–O": 2.82}, "neighbours": {"K": "9 O at 2.82 to 2.99 Å", "Ca": "6 O at 2.33 Å [CaO₆ octahedron]", "P": "3 O at 1.53 Å and 1 P at 2.18 Å", "O1": "1 P at 1.53 Å, 1 Ca at 2.33 Å and 3 K (1 at 2.96 and 2 at 2.99 Å)", "O2": "1 P at 1.53 Å, 1 Ca at 2.33 Å and 3 K (1 at 2.82, 1 at 2.92 and 1 at 2.98 Å)"}, "shortest_distances_of_other_pairs_Å": {"K–P": 3.32, "K–K": 3.63, "K–Ca": 3.68}, "lowest_mixture_of_other_formulas": [{"formula": "K2CaP2O7", "space_group": "P2_1/c", "share_of_atoms": 0.574, "formation_energy_eV_per_atom": -2.741, "structure_is_from": "the Materials Project"}, {"formula": "KCaPO4", "space_group": "Pnma", "share_of_atoms": 0.301, "formation_energy_eV_per_atom": -2.878, "structure_is_by_analogy": true}, {"formula": "K3PO4", "space_group": "Pnma", "share_of_atoms": 0.077, "formation_energy_eV_per_atom": -2.393, "structure_is_from": "the Materials Project"}, {"formula": "K3P7", "space_group": "P4_1", "share_of_atoms": 0.048, "formation_energy_eV_per_atom": -0.508, "structure_is_by_analogy": true}], "energy_above_that_mixture_meV_per_atom": -7}, "structure": {"cell": {"a": 10.001, "b": 5.751, "c": 6.708, "beta": 122.58}, "sites": [["K", "4i", 0.2147, 0, 0.6943], ["Ca", "2a", 0, 0, 0], ["P", "4i", 0.4555, 0, 0.3116], ["O", "4i", 0.2742, 0, 0.1772], ["O", "8j", 0.0213, 0.2786, 0.2673]], "relaxed_in": "r²SCAN", "before_relaxation": {"source": "a calculated one from the Alexandria database", "space_group": "C2/m", "cell": {"a": 10.115, "b": 5.816, "c": 6.783, "beta": 122.17}, "sites": [["K", "4i", 0.2159, 0, 0.6922], ["Ca", "2a", 0, 0, 0], ["P", "4i", 0.4539, 0, 0.3117], ["O", "4i", 0.2741, 0, 0.183], ["O", "8j", 0.0184, 0.279, 0.265]]}}, "notes_on_the_results": {"notes": ["Through its 6 O, Ca shares corners with 6 P. Through its 3 O, P shares corners with 3 Ca. That count leaves out K.", "The relaxed crystal is itself among the listed phases, one from Alexandria.", "No moments survive from a start with parallel spins.", "The band gap is indirect, from the zone-boundary point k = (0, 0, 0.5) to Γ. The least direct gap lies at a point near k = (0.1, 0, −0.23). Here k is in the reciprocal axes of the conventional cell."]}, "run_times": {"relaxation_and_ground_state": ["The learned potential PET-MAD, first guess at the structure, which DFT may not use (11 atoms): 13 s on 4 vCPUs (Intel Xeon).", "r²SCAN single point, 2 runs (11 atoms): 6 s (60 k-points, spin-polarised) and 11 s (280 k-points) on 4 vCPUs.", "r²SCAN relaxation (11 atoms, 60 k-points, 5 steps): 8 s on 4 vCPUs (Intel Xeon Platinum 8488C).", "r²SCAN single point with band energies, 2 runs (11 atoms, 60 k-points): 8 s (bands at 11 k-points) and 11 s (bands at 117 k-points) on 4 vCPUs.", "Together these used 3.8 vCPU-minutes."]}}